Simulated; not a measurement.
{"formula": "K3AlF6", "space_group": "Fm-3m", "property": "electric field gradients and quadrupole couplings", "method": {"name": "r²SCAN", "program": "dft", "known_error": "In our tests on 74 crystals, 83 quadrupole couplings of various elements lay typically 10% from the measured ones, and within 25% four times in five, though small ones can be far off."}, "notes": ["The gradients are for atoms at rest. Vzz is the tensor's principal value of largest size. A site's number counts its element's sites in the structure's order.", "The remaining notes are on the crystal's structure and ground state.", "A real form can lie above another if it is made at high pressure or temperature. DFT can also misrank two forms, as r²SCAN puts rutile above anatase, and hcp Co above bcc.", "The gap of a halide in r²SCAN is typically 25 to 35% too narrow, by our tests."], "caution": "The crystal's structure or ground state is in some doubt; see the notes after the results.", "values": {"sites": {"K1": {"Vzz_1e21_V_per_m2": 0.0}, "K2": {"Vzz_1e21_V_per_m2": 0.0}, "Al": {"Vzz_1e21_V_per_m2": 0.0}, "F": {"Vzz_1e21_V_per_m2": 4.78, "asymmetry": 0.0, "Vzz_axis": "along ⟨100⟩ (towards a neighbouring Al)"}}}, "structure": {"cell": {"a": 8.546}, "sites": [["K", "4a", 0, 0, 0], ["K", "8c", 0.25, 0.25, 0.25], ["Al", "4b", 0.5, 0.5, 0.5], ["F", "24e", 0.2885, 0, 0]], "relaxed_in": "r²SCAN", "starting_structure": "a calculated one from the Materials Project"}, "ground_state": {"method": "r²SCAN", "program": "dft", "energy_above_hull_meV_per_atom": 18, "magnetic_order": "none"}, "notes_on_the_results": {"notes": ["Among the atoms of F, Vzz lies along 3 different directions.", "By Löwdin's projections, F's p orbital along the axis of Vzz holds 1.88 electrons, and the two across it 1.95 each on average. These counts move charge from anions to cations, so they compare only between sites with like neighbours, and to about 0.03 electron. In our tests an imbalance of under 0.2 electron followed the gradient poorly.", "The remaining notes are on the crystal's structure and ground state.", "The crystal lies 18 meV per atom above another structure of this formula, one from the Materials Project in space group I4/m."]}, "run_times": {"this_property": ["r²SCAN single point with electric field gradients (10 atoms, 6×6×6 k-mesh): 4 s on 4 vCPUs (AMD EPYC).", "r²SCAN single point (10 atoms, 6×6×6 k-mesh): 4 s on 4 vCPUs (AMD EPYC).", "Together these used 32 vCPU-seconds."]}}